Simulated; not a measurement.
{"step": "Ir(acac)3* → Ir(CH3C(O)CC(CH3)O)(acac)2* + H*", "covered_by": "Si*, 25 in the cell, or 15.5 a nm²", "abbreviations": {"acac": "acetylacetonate, C5H7O2"}, "face": "Ir(111)", "about": "Part of a network of reactions for the thermal atomic layer deposition of Ir on itself. The slab was cut from the crystal at rev-vdW-DF2's lattice (a = 3.859 Å), and is 11.1 Å thick, with its lowest 67% of atoms held. In rev-vdW-DF2's tests of this slab with Cl, CO and an adatom, a finer k-mesh than the energies' moved an energy of adsorption by up to 0.02 eV (1.0%), a wider cell (where the site was the same) by 0.05 eV (2.3%), and more held layers by 0.06 eV (2.9%), where the percentages are of those energies' mean size.", "method": "Plane-wave PAW DFT in our DFT code. rev-vdW-DF2 made the structures and vibrations, from starts that learned potentials proposed, and r²SCAN+rVV10, optB88-vdW and RPBE are single points on those structures. optB88-vdW is close kin to rev-vdW-DF2, so their agreement shows little. RPBE has no dispersion, so it binds large fragments too weakly, to the slab and to each other. A star marks what is adsorbed. Energies are electronic, with no zero-point energy unless they say so. PET-MAD ran with D3 dispersion. The slab is Ir150, with its lowest 100 atoms held, in a cell of 1.61 nm² by 35 Å, with a dipole correction. Its k-mesh is 2×2 shifted for structures and 3×3 shifted for energies, which are extrapolated from a Gaussian smearing of 0.2 eV. Each energy had a search for lower electronic states. rev-vdW-DF2's also tested for a magnet, and the other methods have spin only where it found one. In a bond or a structure the slab's atoms are marked (s) and the layer's (l), and z is from the slab's highest atom under the layer alone. Atoms count as bonded within 1.22 times the sum of their covalent radii plus 0.1 Å, and hollows of different stacking aren't told apart. Wavenumbers are with the slab held still, so by the reduced mass the stretch of a bond to one of its atoms is too low, by up to about half where that atom is much the lighter. The layer is held still too, so the stretch of a heavy atom's bond to one of its light atoms can be several times too low. The layer serves as the surface. Its atoms stay near their places in the lowest arrangement found in which all touch the slab, and none of the slab's moves by over about 1.8 Å. Each energy is taken against that layer alone. Whatever the equation names is added to the whole layer. Whether such a layer would form, or last at a process's temperature, isn't tested here. Each reactant and product is at its lowest found, in a cell of its own with the whole layer. But Ir(acac)3* was sought by landing the free molecule, so a lower form may lie behind a barrier. A path may pass through such a form, and the values still count from the given one.", "the_layer_alone_in_rev-vdW-DF2": {"copies_by_their_bonds": {"Si to 3 Ir": 25}, "contacts_of_bonding_length_between_copies": {"Si–Si": 75}}, "search": "The learned potential PET-MAD began 18 scans and 40 guesses with the bonds half made, and refined the lowest. DFT tried 2 of its lowest paths, and a lower one may exist. Moves between sites are taken to be faster than the step.", "known_errors": ["Against 15 barriers of small molecules on Ru, Rh, Ir and NiAl, derived from measurements (three are those of functionals that match molecular beams, one of them RPBE), the mean absolute error was 0.41 eV (46% of the mean size) in rev-vdW-DF2, 0.50 (55%) in r²SCAN+rVV10, 0.35 (39%) in optB88-vdW and 0.16 (18%) in RPBE. On average rev-vdW-DF2 put the 7 from the gas 0.56 eV (77%) too low, the 5 splittings on the surface 0.29 eV (31%) too low and the 3 recombinations 0.28 eV (22%) too high. In rev-vdW-DF2, 29 differences between them of over 0.2 eV (0.87 on average) were 58% off, and 86% had the right sign. So rev-vdW-DF2 missed our pass mark (0.2 eV and 25%, with differences under 50% off and 85% right in sign). RPBE met it. Trends between faces are barely tested. No measured case had a halogen, a precursor or a large ligand, or was on Mo or a silicide.", "In all 26 whole reactions that were checked against tabulated enthalpies (of metal halides, carbonyls and RuO₄), all four methods put the way from the gaseous precursor to the film too far uphill, by a mean 1.6 to 1.9 eV a molecule (47% to 57% of the mean size). Their spread doesn't show this error, and how it's shared among the steps is unknown.", "That check is of clean faces. Among spectators only two values were checked, water's binding among O on Ru and CO's barrier to burning among O on Rh (with 0.44 of a layer, against the measured 0.5), and the mean absolute error was 0.18 eV (20% of the mean size) in rev-vdW-DF2, 0.33 (37%) in r²SCAN+rVV10, 0.18 (21%) in optB88-vdW and 0.27 (30%) in RPBE. These are too few for a pass.", "A lower arrangement may exist. A fragment that is no step's reactant has seldom had such a start.", "Of 161 random states and tops on covered faces, a search twice as long from another seed found one lower by over 0.1 eV for 29 (18%), by 1.12 eV at most, and only a higher one for 25. It found one for 1 of the 2 that had none.", "In 14 random cases with no spin in the narrower cells, VASP's r²SCAN+rVV10 gave the saddles' heights over their two ends within 0.008 eV of this program's on average (1.0% of their mean size), and 0.04 eV at worst."], "outcome": "The top is a saddle that was converged on DFT's forces, with a negative curvature along its mode. DFT relaxations from its two sides gave the structures before and after it. Those could stop at 0.05 eV/Å, so either may be a shelf and no true minimum.", "top_above_the_reactants_eV": {"covered": {"rev-vdW-DF2": 0.62, "r²SCAN+rVV10": 0.08, "optB88-vdW": 0.61, "RPBE": 2.72, "range": "2.64 eV, 262% of their mean size (0.54 eV without RPBE)"}, "clean": {"rev-vdW-DF2": 0.5, "r²SCAN+rVV10": 0.5, "optB88-vdW": 0.57, "RPBE": 0.55}}, "top_above_the_free_molecule_eV": {"covered": {"rev-vdW-DF2": -0.08, "r²SCAN+rVV10": -0.71, "optB88-vdW": -0.27, "RPBE": 2.97, "range": "3.68 eV, 365% of their mean size (0.63 eV without RPBE)", "signs": "differ, but only by RPBE's"}, "clean": {"rev-vdW-DF2": -1.72, "r²SCAN+rVV10": -2.56, "optB88-vdW": -1.65, "RPBE": 2.08}}, "top_above_the_products_eV": {"covered": {"rev-vdW-DF2": 2.29, "r²SCAN+rVV10": 3.11, "optB88-vdW": 2.23, "RPBE": 1.44, "range": "1.67 eV, 74% of their mean size (0.88 eV without RPBE)"}, "clean": {"rev-vdW-DF2": 1.41, "r²SCAN+rVV10": 1.63, "optB88-vdW": 1.47, "RPBE": 0.48}}, "reaction_energy_eV": {"covered": {"rev-vdW-DF2": -1.67, "r²SCAN+rVV10": -3.04, "optB88-vdW": -1.61, "RPBE": 1.28, "range": "4.32 eV, 227% of their mean size (1.43 eV without RPBE)", "signs": "differ, but only by RPBE's"}, "clean": {"rev-vdW-DF2": -0.91, "r²SCAN+rVV10": -1.14, "optB88-vdW": -0.9, "RPBE": 0.07}}, "rise_of_the_top_from_the_clean_face_eV": {"rev-vdW-DF2": 1.65, "r²SCAN+rVV10": 1.85, "optB88-vdW": 1.38, "RPBE": 0.89, "range": "0.96 eV, 67% of their mean size (0.47 eV without RPBE)", "signs": "agree"}, "rates": {"about": "By transition-state theory, at kT/h over the highest in free energy of the top and the two sides, with no tunnelling, diffusion or count of equivalent paths. Where two fragments meet, a constant is per site, and is to be multiplied by both coverages. The adsorbate's atoms vibrate harmonically on a rigid slab, with imaginary modes and those under 50 cm⁻¹ raised to that, which understates the entropy of what is loosely bound. They leave out the layer's own vibrations and the entropy of its arrangements.", "°C": [200, 300, 400], "forward": {"rev-vdW-DF2_zero_point_change_to_the_top_eV": -0.19, "rev-vdW-DF2_prefactor_over_the_top_at_300_°C_per_s": "2.5e+10", "log10_rate_constant_per_s": {"rev-vdW-DF2": [5.8, 6.6, 7.2], "r²SCAN+rVV10": [11.6, 11.4, 11.3], "optB88-vdW": [5.9, 6.7, 7.2], "RPBE": [-16.5, -11.8, -8.5], "range": [28.1, 23.2, 19.8], "range_without_RPBE": [5.8, 4.8, 4.1]}}, "backward": {"rev-vdW-DF2_zero_point_change_to_the_top_eV": 0.05, "rev-vdW-DF2_prefactor_over_the_top_at_300_°C_per_s": "1.1e+14", "log10_rate_constant_per_s": {"rev-vdW-DF2": [-10.9, -6.6, -3.5], "r²SCAN+rVV10": [-19.7, -13.8, -9.7], "optB88-vdW": [-10.3, -6.0, -3.1], "RPBE": [-1.9, 0.9, 2.8], "range": [17.8, 14.7, 12.5], "range_without_RPBE": [9.4, 7.8, 6.6]}}, "from_the_gas": {"about": "Of an ideal gas that is trapped at every collision, and then either leaves or takes this step, on 15 sites a nm².", "collisions_per_site_and_s_at_10_Pa": [3600.0, 3300.0, 3100.0], "log10_chance_per_collision": {"rev-vdW-DF2": [-6.5, -6.8, -7.0], "r²SCAN+rVV10": [-0.2, -1.3, -2.3], "optB88-vdW": [-4.5, -5.2, -5.6], "RPBE": [-38.9, -33.6, -29.8], "range": [38.7, 32.3, 27.5], "range_without_RPBE": [6.3, 5.5, 4.7]}}}, "in_rev-vdW-DF2": {"apart": {"Ir(acac)3*": "no bond to the slab", "Ir(CH3C(O)CC(CH3)O)(acac)2*": "Ir to 3 Si; C to 1 Si (×3); O to 1 Si (×3); C to 2 Si", "H*": "H to 1 Si"}, "along_the_path": {"before": {"eV_against_the_top_on_the_structures_mesh": -0.6, "parting_C8–H9_Å": 1.12, "bonded": "C to 1 Si (×2); O to 1 Si"}, "top": {"eV_against_the_top_on_the_structures_mesh": 0.0, "parting_C8–H9_Å": 1.67, "bonded": "C to 1 Si (×2); O to 1 Si; H to 1 Si"}, "after": {"eV_against_the_top_on_the_structures_mesh": -0.24, "parting_C8–H9_Å": 2.58, "bonded": "C to 1 Si (×2); O to 1 Si; H to 1 Si"}}, "at_the_top": {"bonds_to_the_slab_Å": {"C6–Si(l)": [1.95], "O7–Si(l)": [1.77], "C8–Si(l)": [1.9], "H9–Si(l)": [1.64]}, "own_bonds_Å": {"C2–C6": 1.53, "Ir1–O7": 2.16, "C6–O7": 1.53, "C6–C8": 1.5, "C8–C10": 1.43, "C10–C11": 1.5, "Ir1–O15": 2.08, "C10–O15": 1.29, "C16–C20": 1.5, "Ir1–O21": 2.02, "C20–O21": 1.29, "C20–C22": 1.4, "C22–C24": 1.4, "C24–C25": 1.5, "Ir1–O29": 2.0, "C24–O29": 1.29, "C30–C34": 1.5, "Ir1–O35": 1.98, "C34–O35": 1.29, "C34–C36": 1.4, "C36–C38": 1.41, "C38–C39": 1.5, "Ir1–O43": 2.02, "C38–O43": 1.29}, "bader_charge_e": -2.04, "bader_charges_e": {"Ir1": 1.53, "C2": 0.02, "C6": -0.25, "O7": -1.19, "C8": -0.72, "C10": 0.74, "C11": 0.01, "O15": -1.06, "C16": 0.02, "C20": 0.73, "O21": -1.06, "C22": -0.05, "C24": 0.71, "C25": 0.01, "O29": -1.05, "C30": 0.03, "C34": 0.71, "O35": -1.03, "C36": -0.04, "C38": 0.73, "C39": 0.01, "O43": -1.06}, "work_function_eV": {"the_layer_alone": 5.23, "with_it": 3.98}, "wavenumbers_cm-1": "795i 28 31 48 49 59 67 69 73 81 92 94 108 110 127 134 171 175 177 192 199 208 223 242 253 260 267 274 289 299 305 314 324 339 347 360 389 433 436 448 461 474 480 528 535 566 588 628 634 641 641 650 654 693 700 728 772 775 853 888 923 927 939 949 953 977 995 997 998 1007 1010 1013 1014 1016 1016 1019 1094 1131 1183 1193 1244 1265 1267 1302 1338 1340 1341 1346 1352 1354 1364 1389 1395 1403 1409 1409 1412 1417 1420 1421 1421 1426 1437 1443 1450 1512 1520 1525 1534 2920 2927 2928 2935 2938 2961 2981 2984 2999 3001 3013 3017 3038 3042 3043 3048 3058 3087 3100 3113", "structure_Å": "Ir1 0.00 0.00 5.45; C2 1.36 -2.92 4.61; H3 2.22 -3.59 4.44; H4 0.45 -3.51 4.51; H5 1.43 -2.53 5.63; C6 1.44 -1.85 3.52; O7 0.25 -0.89 3.49; C8 2.65 -0.96 3.60; H9 3.80 -2.11 3.23; C10 2.89 -0.38 4.88; C11 4.20 0.24 5.26; H12 5.06 -0.31 4.84; H13 4.27 0.29 6.36; H14 4.25 1.27 4.86; O15 2.00 -0.40 5.82; C16 -2.44 -3.49 5.99; H17 -1.82 -3.95 6.77; H18 -3.50 -3.63 6.21; H19 -2.21 -4.01 5.04; C20 -2.08 -2.04 5.83; O21 -0.81 -1.80 5.88; C22 -3.09 -1.09 5.64; H23 -4.12 -1.45 5.69; C24 -2.92 0.28 5.42; C25 -4.11 1.20 5.46; H26 -4.36 1.42 6.51; H27 -4.98 0.74 4.98; H28 -3.87 2.15 4.95; O29 -1.79 0.88 5.22; C30 -0.16 1.56 9.39; H31 0.16 2.51 9.83; H32 0.35 0.73 9.90; H33 -1.24 1.44 9.57; C34 0.12 1.51 7.92; O35 -0.23 0.39 7.37; C36 0.71 2.59 7.26; H37 0.95 3.45 7.88; C38 1.01 2.70 5.89; C39 1.64 3.97 5.39; H40 2.55 3.74 4.81; H41 0.95 4.47 4.70; H42 1.89 4.65 6.21; O43 0.80 1.80 4.99; Si(l) 1.42 -2.78 1.81; Si(l) -0.03 -0.12 1.92; Si(l) 3.03 -0.13 1.92; Si(l) 4.43 -2.83 1.90"}}, "notes": ["Ir(acac)3* is bound differently on the clean face (C to 1 Ir (×4); O to 1 Ir (×2)), so the two faces' values are of unlike states.", "Ir(acac)3* is taken as it lands from the gas, with no full bond from its Ir to the slab. A form with one may be much lower, and may be the one in which it lands on another face.", "Ir(CH3C(O)CC(CH3)O)(acac)2* is bound differently on the clean face (Ir to 1 Ir; O to 1 Ir (×4); C to 1 Ir (×4)), so the two faces' values are of unlike states.", "Some of the clean face's values are from a cell of another width.", "In RPBE the reactant lies above the free molecule at this structure, so barriers and rates from that state mean little there."], "doubts": ["Some of these results are doubtful; see the notes after them."], "notes_on_the_results": {"doubts": ["In rev-vdW-DF2 2 of 4 starts of Ir(CH3C(O)CC(CH3)O)(acac)2* didn't stay as they were. The lowest of those moved an atom of the surface by 2.2 Å, 1.44 eV below the given state, which may be short-lived."]}, "run_times": ["a search for a fragment's layers with the learned potential PET-MAD (179 atoms): 1,794 s on 16 vCPUs (AMD EPYC).", "anneals by molecular dynamics, and relaxations with a learned potential, and not DFT (175 atoms): 100 s on one shared H100.", "relaxations with a learned potential, and not DFT (175 atoms): 1 s on one shared H100.", "rev-vdW-DF2 relaxation of a slab in our DFT code, 3 runs (175 atoms): 190 to 281 s each on 16 vCPUs (AMD EPYC).", "a run of our DFT code that needed more memory, 2 runs (175 atoms): 380 to 559 s each on 16 vCPUs (AMD EPYC, Intel Xeon).", "rev-vdW-DF2 single point on a slab in our DFT code, with a search for lower electronic states, 3 runs (175 to 218 atoms): 1,239 to 1,690 s each on 32 vCPUs (Intel Xeon).", "a search for a fragment's poses with the learned potential PET-MAD (218 atoms): 3,088 s on 16 vCPUs (Intel Xeon).", "a search for a step's saddles with the learned potential PET-MAD (218 atoms): 4,643 s on 16 vCPUs (Intel Xeon).", "rev-vdW-DF2 search for a saddle and its ends in our DFT code, with the learned potential PET-MAD choosing the steps (218 atoms): 5,490 s on 16 vCPUs (Intel Xeon).", "r²SCAN+rVV10 single point on a slab in our DFT code, with a search for lower electronic states (175 atoms): 1,608 s on 16 vCPUs (Intel Xeon).", "optB88-vdW single point on a slab in our DFT code, with a search for lower electronic states (175 atoms): 308 s on 16 vCPUs (AMD EPYC).", "RPBE single point on a slab in our DFT code, with a search for lower electronic states (175 atoms): 213 s on 16 vCPUs (AMD EPYC).", "rev-vdW-DF2 single point on a slab in our DFT code, with a search for lower electronic states (175 atoms): 159 s on 16 vCPUs (AMD EPYC).", "r²SCAN+rVV10 single point on a slab in our DFT code, with a search for lower electronic states (218 atoms): 475 s on 32 vCPUs (AMD EPYC).", "optB88-vdW single point on a slab in our DFT code, with a search for lower electronic states (218 atoms): 238 s on 32 vCPUs (Intel Xeon).", "RPBE single point on a slab in our DFT code, with a search for lower electronic states (218 atoms): 141 s on 32 vCPUs (AMD EPYC).", "rev-vdW-DF2 force constants of an adsorbate by finite differences in our DFT code, 8 runs (218 atoms): 2,070 to 5,657 s each on 16 vCPUs (AMD EPYC, Intel Xeon)."]}